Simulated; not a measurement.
{"formula": "Cs3GdO3", "space_group": "C2/m", "property": "magnetic ground state among collinear orders", "method": {"name": "r²SCAN+rVV10", "program": "dft", "known_error": "On compounds whose moments are Gd's in our tests, it told rightly whether a magnet has a net moment or is an antiferromagnet in 74 of 88, and gave a net moment to 14 of the 68 antiferromagnets. Its competing phases and elements may have used any of our builds. Put on one zero, their energies agreed within 0.13 meV per atom in nine of ten, but about one magnetic run in fifty ended in another state."}, "notes": ["The moments are spins alone, and a site's is that within a sphere whose radius is about 0.4 of its atom's shortest bond.", "A label such as O2 counts that element's sites, in the structure's order.", "The gap in r²SCAN+rVV10 is typically 20 to 30% too narrow, by our tests."], "caution": "Some of these results are doubtful; see the notes after them.", "values": {"magnetic_order": "antiferromagnetic", "kind_of_order_is_decided_in_this_method": true, "net_moment_μB_per_formula_unit": 0.0, "site_moments_μB": {"Gd": [6.77, -6.77], "O2": [0.03, -0.03]}, "list_of_orders": [{"order": "spins opposed in all of the Gd–Gd pairs at 3.28 Å, none at 6.03 Å, none at 6.38 Å and half at 6.87 Å", "energy_meV_per_magnetic_atom": -1.2}, {"order": "spins opposed in all of the Gd–Gd pairs at 3.28 Å, all at 6.03 Å, all at 6.38 Å and none at 6.87 Å", "energy_meV_per_magnetic_atom": -1.2}, {"order": "the ground state's order (spins opposed in all of the Gd–Gd pairs at 3.28 Å, all at 6.03 Å, all at 6.38 Å and all at 6.87 Å)", "energy_meV_per_magnetic_atom": -1.2}, {"order": "spins opposed in all of the Gd–Gd pairs at 3.28 Å, all at 6.03 Å, none at 6.38 Å and none at 6.87 Å", "energy_meV_per_magnetic_atom": -1.1}, {"order": "parallel spins", "energy_meV_per_magnetic_atom": 0}]}, "structure": {"cell": {"a": 7.951, "b": 12.556, "c": 7.562, "beta": 100.7}, "sites": [["Cs", "4g", 0, 0.2062, 0], ["Cs", "4h", 0, 0.262, 0.5], ["Cs", "4i", 0.357, 0, 0.1472], ["Gd", "4i", 0.1757, 0, 0.6532], ["O", "4i", 0.1035, 0, 0.3544], ["O", "8j", 0.1955, 0.3608, 0.2303]], "relaxed_in": "r²SCAN+rVV10", "starting_structure": "a calculated one, made by putting other elements into a structure from the Materials Project or the Crystallography Open Database and relaxing it with the learned potential PET-OMat"}, "ground_state": {"method": "r²SCAN+rVV10", "program": "dft", "energy_above_hull_meV_per_atom": 52}, "notes_on_the_results": {"notes": ["By their coarse meshes of k-points, the list's energies can be several meV off.", "Another structure of this formula, one built by analogy in space group P2_1/c, lies 14 meV per atom below the crystal.", "Spins are opposed in all of the Gd–Gd pairs at 3.28 Å. The spins form alternating (110) layers, 2.3 to 4.3 Å apart.", "This is the lowest state found from 12 collinear starts. The list's distances and energies, per Gd, are from rougher runs with fewer k-points, on the structure relaxed from parallel spins. With the full k-points, and relaxed only where that promised a gain, this state lies 1.2 meV per Gd below parallel spins. Relaxing this order promised next to no gain, so its structure is the one to which the parallel start relaxed. The list leaves out further states, from −1.1 up."]}}